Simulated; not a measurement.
{"formula": "Y2Ru2Ge2C", "space_group": "C2/m", "property": "orbital make-up of the electronic states", "method": {"name": "r²SCAN, with Löwdin's projections of the states", "program": "our DFT code", "known_error": "In our tests on 61 crystals, our DFT code and VASP agreed within 0.05 eV on a centre and 1 point on a share nine times in ten, but another choice of orbitals often changes a share by 10 to 60% of itself, and typically moves a centre by 0.1 eV, or by 0.3 for an early metal's d and 0.7 for a metal's p."}, "notes": ["Our DFT code projects the states on free atoms' orbitals, made orthogonal by Löwdin's method, and our own script averages over energy, so counts and shares are approximate.", "A shell's centre is the mean energy of the middle 80% of its filled states, over all its element's atoms, and its marks are the means around their 10% and 90% points. Its count includes its share of the bonds, so a formally empty shell has one too.", "Energies are from the Fermi level, and states are counted down to −12 eV, or −17 for Y 4d, Ge 4s, Ge 4p and C 2p. A shell may have gaps between its marks, so its centre is a mean and needn't be a level. Weight in a distant band can pull a mark far out, and the centre too.", "Densities of states are of both spins, and are converged to about 5%, except beside narrow peaks and in dips. Those at the Fermi level are averaged over about 0.1 eV, so beside a steep edge they take in its tail.", "The rest of the states lies in shells that aren't named, such as most elements' outer s, or in no orbital, as between the atoms. Most metals' empty p shells aren't projected on, so their neighbours' counts and shares take in part of that weight.", "The d shell of Y is wide enough to take in part of the neighbours' states, so its weight in the filled states and at the Fermi level can be too high."], "structure": {"cell": {"a": 10.987, "b": 4.085, "c": 6.907, "beta": 127.93}, "sites": [["Y", "4i", 0.4389, 0, 0.7067], ["Ru", "4i", 0.1994, 0, 0.0944], ["Ge", "4i", 0.1568, 0, 0.6956], ["C", "2a", 0, 0, 0]], "relaxed_in": "r²SCAN", "starting_structure": "a calculated one from the Alexandria database"}, "values": {"filled_shells": {"Y 4d": {"electrons_per_atom": 2.0, "centre_eV": -2.73, "lower_mark_eV": null, "upper_mark_eV": -0.3}, "Ru 4d": {"electrons_per_atom": 7.3, "centre_eV": -3.09, "lower_mark_eV": -5.9, "upper_mark_eV": -1.0}, "Ge 4s": {"electrons_per_atom": 1.3, "centre_eV": -9.32, "lower_mark_eV": -10.3, "upper_mark_eV": -5.5}, "Ge 4p": {"electrons_per_atom": 2.9, "centre_eV": -3.38, "lower_mark_eV": -5.6, "upper_mark_eV": -1.3}, "C 2p": {"electrons_per_atom": 3.0, "centre_eV": -4.61, "lower_mark_eV": -5.6, "upper_mark_eV": -1.9}}, "states_at_the_fermi_level_per_eV_per_atom": 0.5, "mean_states_per_eV_per_atom_in_ranges_from_the_fermi_level": {"−1.5 to 0 eV": 0.5, "−0.3 to 0 eV": 0.53, "0 to 0.3 eV": 0.36, "0 to 1.5 eV": 0.45}, "shares_at_the_fermi_level_percent": {"Y 4d": 36, "Ru 4d": 36, "Ge 4p": 14, "C 2p": 5, "Ge 4s": 2, "the rest": 6}, "states_at_the_fermi_level_per_eV_per_atom_of_its_element": {"Y 4d": 0.64, "Ru 4d": 0.64, "Ge 4s": 0.028, "Ge 4p": 0.25, "C 2p": 0.17}}, "ground_state": {"method": "r²SCAN", "program": "our DFT code", "energy_above_hull_meV_per_atom": 0, "magnetic_order": "none"}, "notes_on_the_results": {"notes": ["Part of Y 4d lies far down, among the s bands, which pull its lower mark down to −8.3 eV, so that isn't given as a value.", "Within 1.5 eV of the Fermi level the density of states, per eV and atom and averaged over about 0.1 eV, is highest (0.71) at the upper end of that range. Within 1.5 eV of the Fermi level it is lowest (0.32) at +0.25 eV."]}, "run_times": {"this_property": ["Our DFT code, r²SCAN single point with density of states (7 atoms, 10×10×10 k-mesh, 19×19×19 k-mesh for the density of states): 53 s on 16 vCPUs (AMD EPYC)."]}}